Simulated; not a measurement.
{"formula": "CaLaO2(O2)", "space_group": "Cm", "property": "relaxed structure and formation energy", "method": {"name": "r²SCAN", "program": "dft", "known_error": "On oxides and halides in our tests, it missed measured formation enthalpies by 0.07 eV per atom and volumes by 1% on average. Its competing phases and elements may have used one too. Put on one zero, their energies agreed within 0.13 meV per atom in nine of ten, but about one magnetic run in fifty ended in another state."}, "notes": ["A learned potential took the relaxation's first steps, and DFT finished it. No distortion of lower symmetry was looked for, except any that an order of spins or orbitals brings, so the crystal may be unstable against one.", "The hull is built from a list of measured and predicted phases of these elements, in the same method. Most of those were relaxed by a learned potential and then loosely by DFT, which in a few left the potential's cell as it was.", "A label such as O1 counts that element's sites, in the structure's order.", "The formation energy is relative to fcc Ca, double hcp La and O₂ molecules.", "Our list of phases has no other structure of this formula, so none was compared.", "Where the moments lie on non-metals, the gap in r²SCAN can be far narrower than a hybrid functional's.", "r²SCAN can choose the wrong magnetic order, or give one to a crystal that really has none."], "caution": "Some of these results are doubtful; see the notes after them.", "structure": {"cell": {"a": 6.742, "b": 4.083, "c": 6.808, "beta": 99.55}, "sites": [["Ca", "2a", 0, 0, 0], ["La", "2a", 0.4094, 0, 0.4106], ["O", "2a", 0.0583, 0, 0.3538], ["O", "2a", 0.3554, 0, 0.0703], ["O", "2a", 0.6541, 0, 0.7702], ["O", "2a", 0.7945, 0, 0.6524]], "relaxed_in": "r²SCAN", "before_relaxation": {"source": "a calculated one from the Alexandria database", "space_group": "Cm", "cell": {"a": 6.958, "b": 3.997, "c": 6.748, "beta": 96.53}, "sites": [["Ca", "2a", 0, 0, 0], ["La", "2a", 0.3767, 0, 0.4169], ["O", "2a", 0.0389, 0, 0.3601], ["O", "2a", 0.3403, 0, 0.0758], ["O", "2a", 0.6108, 0, 0.7666], ["O", "2a", 0.7719, 0, 0.6678]]}}, "values": {"formation_energy_eV_per_atom": -2.538, "energy_above_hull_meV_per_atom": 113, "cohesive_energy_eV_per_atom": 5.43, "band_gap_eV": 0.19, "gap_is_direct": false, "least_direct_gap_eV": 0.61, "density_g_per_cm3": 4.37, "volume_Å3_per_atom": 15.4, "magnetic_order": "ferromagnetic", "kind_of_order_is_decided_in_this_method": false, "net_moment_μB_per_formula_unit": 1.0, "dimensions_of_bonding": 3, "is_polar": true, "nearest_neighbours_Å": {"O–O": 1.34, "La–O": 2.29, "Ca–O": 2.35}, "neighbours": {"Ca": "8 O at 2.35 to 2.87 Å", "La": "8 O (4 at 2.29 to 2.34 and 4 at 2.72 to 2.83 Å)", "O1": "3 La (1 at 2.33 and 2 at 2.34 Å) and 1 Ca at 2.38 Å", "O2": "1 La at 2.29 Å and 3 Ca (2 at 2.35 and 1 at 2.36 Å)", "O3": "1 O at 1.34 Å, 3 Ca (1 at 2.58 and 2 at 2.87 Å) and 1 La at 2.72 Å", "O4": "1 O at 1.34 Å, 1 Ca at 2.54 Å and 3 La (2 at 2.81 and 1 at 2.83 Å)"}, "shortest_distances_of_other_pairs_Å": {"Ca–La": 3.59, "Ca–Ca": 3.94, "La–La": 3.94}, "lowest_mixture_of_other_formulas": [{"formula": "CaO2", "space_group": "C2/c", "share_of_atoms": 0.5, "formation_energy_eV_per_atom": -2.161, "structure_is_from": "OQMD"}, {"formula": "La2O2(O2)", "space_group": "C2/m", "share_of_atoms": 0.5, "formation_energy_eV_per_atom": -3.141, "structure_is_by_analogy": true}], "energy_above_that_mixture_meV_per_atom": 113}, "notes_on_the_results": {"notes": ["Through its 8 O, Ca shares edges with 6 Ca and 6 La. Through its 8 O, La shares edges with 6 Ca and 6 La.", "The magnetic order is undecided, since the lowest states are too close to rank with confidence.", "The gap depends on the order: in r²SCAN and on the same k-points, another state, with opposed spins and no net moment, has a gap that is 0.18 eV wider.", "The band gap is indirect, from the zone-boundary point k = (1, 0, −0.5) to a point near k = (0, 0.21, 0.5). Both edges of the gap belong to the minority spin. The least direct gap within one spin lies at a point near k = (0, 0.33, 0.5). Here k is in the reciprocal axes of the conventional cell."]}, "run_times": {"relaxation_and_ground_state": ["The learned potential PET-MAD, first guess at the structure, which DFT may not use (6 atoms): 11 s on 4 vCPUs (AMD EPYC).", "r²SCAN single point, 12 runs: from 5 s (6 atoms, 120 k-points, light settings) to 26 s (6 atoms, 512 k-points, spin-polarised) on 4 vCPUs, summing to 3.0 min.", "r²SCAN single point, 5 runs (spin-polarised): from 7 s (12 atoms, 72 k-points, light settings) to 31 s (24 atoms, 128 k-points) on 16 vCPUs (AMD EPYC), summing to 73 s.", "r²SCAN relaxation (6 atoms, 420 k-points, spin-polarised, 9 steps): 19 s on 16 vCPUs (AMD EPYC).", "r²SCAN single point with band energies, 2 runs (6 atoms, 512 k-points, spin-polarised): 9 s (bands at 23 k-points) and 17 s (bands at 345 k-points) on 16 vCPUs (AMD EPYC).", "Together these used 44 vCPU-minutes."]}}